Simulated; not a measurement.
{"formula": "Ba3TiNb4O15", "space_group": "Pc", "property": "spin–orbit splittings at the band edges", "method": {"name": "r²SCAN with spin–orbit coupling", "program": "dft", "known_error": "In our tests on 11 semiconductors with no atom heavier than tellurium, r²SCAN's split-off energies were typically 5% under the measured ones (in Carrier and Wei, arXiv:cond-mat/0403409), while its gaps are usually too narrow, and its spin splittings have had only one test against measurement (Sakano et al., arXiv:1205.3005)."}, "notes": ["The bands, and so the gap, were made self-consistent with spin–orbit coupling, with no atom moved.", "Coordinates of k are in the reciprocal axes of the conventional cell.", "The remaining notes are on the crystal's structure and ground state.", "The gap in r²SCAN is typically 20 to 30% too narrow, by our tests."], "values": {"r²SCAN_gap_without_the_coupling_eV": 2.75, "r²SCAN_gap_with_the_coupling_eV": 2.75, "valence_top_at": "zone-boundary point k = (0.5, 0.5, 0)", "conduction_bottom_at": "zone-boundary point k = (0, 0.5, 0)", "valence_spin_splitting_meV": 0, "valence_spin_splitting_coefficient_α_eV_Å": "under 0.05", "conduction_spin_splitting_meV": 0, "conduction_spin_splitting_coefficient_α_eV_Å": 0.05}, "structure": {"cell": {"a": 4.03, "b": 12.575, "c": 12.589, "beta": 90}, "sites": [["Ba", "2a", 0, 0.0576, 0], ["Ba", "2a", 0.0042, 0.3999, 0.348], ["Ba", "2a", 0.987, 0.2473, 0.6518], ["Ti", "2a", 0.4637, 0.1746, 0.4456], ["Nb", "2a", 0.4665, 0.3258, 0.8743], ["Nb", "2a", 0.4734, 0.0363, 0.7373], ["Nb", "2a", 0.473, 0.4624, 0.5853], ["Nb", "2a", 0.555, 0.2472, 0.1595], ["O", "2a", 0.0068, 0.0404, 0.7277], ["O", "2a", 0.0073, 0.3275, 0.8594], ["O", "2a", 0.0083, 0.4579, 0.5735], ["O", "2a", 0.011, 0.2468, 0.1525], ["O", "2a", 0.0232, 0.1765, 0.4457], ["O", "2a", 0.5048, 0.2403, 0.9961], ["O", "2a", 0.5039, 0.3885, 0.719], ["O", "2a", 0.5058, 0.0312, 0.3723], ["O", "2a", 0.5055, 0.1814, 0.7899], ["O", "2a", 0.5074, 0.0919, 0.1472], ["O", "2a", 0.5077, 0.4039, 0.16], ["O", "2a", 0.508, 0.4656, 0.9357], ["O", "2a", 0.5081, 0.1081, 0.5815], ["O", "2a", 0.5091, 0.3227, 0.5081], ["O", "2a", 0.5125, 0.2521, 0.309]], "relaxed_in": "r²SCAN", "starting_structure": "a calculated one from the Alexandria database"}, "ground_state": {"method": "r²SCAN", "program": "dft", "energy_above_hull_meV_per_atom": 15, "magnetic_order": "none"}, "notes_on_the_results": {"notes": ["Without the coupling, neither edge is a threefold level that lies clear of the other bands, so no split-off energy is given.", "Spins at the valence edge: the band's two branches lie within 1 meV of each other. Near the zone-boundary point k = (0.5, 0.5, 0) they have no splitting that is linear in k, or one with a coefficient under 0.05 eV Å.", "Spins at the conduction edge: the band's two branches lie within 1 meV of each other. Near the zone-boundary point k = (0, 0.5, 0) they part by 2αk, with a linear coefficient α of 0.05 eV Å roughly along [3 0 1], under 0.05 along [0 1 0], and next to nothing at right angles to both. The spins mix Rashba's pattern with Dresselhaus's. Their component along any one axis makes up at most 61% of their squared length, with each direction of k weighted by its splitting squared. Rashba's pattern makes up 17% of the spins' squared length, with the same weights."]}, "run_times": {"this_property": ["r²SCAN+SOC single point with band energies (46 atoms, 20 k-points, with a search for the band edges over many further k-points): 12 min on 16 vCPUs (Intel Xeon)."]}}